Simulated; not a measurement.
{"formula": "Rb3UI2Br6", "space_group": "C2/m", "property": "band gap", "method": {"name": "HSE06, without phonons or spin–orbit coupling", "program": "dft", "known_error": "We have no test on such magnets, and in our tests on four magnetic dioxides of actinides HSE06 missed the measured gap by 0.3 eV on average."}, "notes": ["The least direct gap is taken within one spin.", "HSE06 with spin–orbit coupling isn't set up here for magnets.", "Spin–orbit coupling, which is left out, splits a partly filled f shell, and may change this gap markedly.", "Coordinates of k are in the reciprocal axes of the conventional cell.", "The remaining notes are on the crystal's structure and ground state.", "The ground state's moments on uranium are the spins alone, without the orbital moments that spin–orbit coupling brings. The real moments on uranium, and their order, may be quite different, or they may vanish.", "The ground state's two gaps alone don't show whether spin–orbit coupling has inverted the bands.", "r²SCAN+U can choose the wrong magnetic order, or give one to a crystal that really has none."], "caution": "The crystal's structure or ground state is in some doubt; see the notes after the results.", "structure": {"cell": {"a": 17.914, "b": 9.636, "c": 6.172, "beta": 91.04}, "sites": [["Rb", "2a", 0, 0, 0], ["Rb", "4f", 0.25, 0.25, 0.5], ["U", "2d", 0, 0.5, 0.5], ["I", "4i", 0.1977, 0, 0.0772], ["Br", "4i", 0.3787, 0, 0.7503], ["Br", "8j", 0.0673, 0.2988, 0.7409]], "relaxed_in": "r²SCAN+U (U = 1 eV on uranium)", "starting_structure": "a calculated one from the Alexandria database"}, "values": {"band_gap_eV": 1.5, "gap_type": "indirect, but nearly direct", "valence_top_at": "Γ", "conduction_bottom_at": "zone-boundary point k = (0, 0, 0.5)", "least_direct_gap_eV": 1.52, "least_direct_gap_at": "zone-boundary point k = (1, 0, 0)", "band_gap_with_spin_orbit_eV": null, "sizes_of_the_largest_moments_within_atomic_spheres_μB": {"U": 1.2}}, "ground_state": {"method": "r²SCAN+U", "program": "dft", "energy_above_hull_meV_per_atom": 100, "band_gap_eV": 0.77, "band_gap_with_spin_orbit_eV": 0.5, "magnetic_order": "ferromagnetic", "kind_of_order_is_decided_in_this_method": false}, "notes_on_the_results": {"notes": ["Both edges belong to the majority spin.", "The remaining notes are on the crystal's structure and ground state.", "The magnetic order is undecided, since the lowest states are too close to rank with confidence."]}, "run_times": {"this_property": ["HSE06 single point with band energies (12 atoms, 18 k-points, bands at 4 k-points, spin-polarised): 9.6 min on 16 vCPUs (Intel Xeon).", "HSE06 single point with band energies (12 atoms, 18 k-points, bands at 4 k-points, spin-polarised): 2.6 min on 32 vCPUs (AMD EPYC).", "PBEsol+U single point, 3 runs (12 atoms, 9 k-points, spin-polarised): 21 s to 2.0 min each on 4 vCPUs (Intel Xeon), summing to 3.1 min.", "PBEsol+U search for the lowest filling of the orbitals (12 atoms, 9 k-points, spin-polarised, light settings): 2.9 min on 4 vCPUs (Intel Xeon).", "Together these used 4.4 vCPU-hours."]}}